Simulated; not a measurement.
{"formula": "Ca6Ag2Au", "space_group": "Immm", "property": "orbital make-up of the electronic states", "method": {"name": "r²SCAN, with Löwdin's projections of the states", "program": "our DFT code", "known_error": "In our tests on 61 crystals, our DFT code and VASP agreed within 0.05 eV on a centre and 1 point on a share nine times in ten, but another choice of orbitals often changes a share by 10 to 60% of itself, and typically moves a centre by 0.1 eV, or by 0.3 for an early metal's d and 0.7 for a metal's p."}, "notes": ["Our DFT code projects the states on free atoms' orbitals, made orthogonal by Löwdin's method, and our own script averages over energy, so counts and shares are approximate.", "A shell's centre is the mean energy of the middle 80% of its filled states, over all its element's atoms, and its marks are the means around their 10% and 90% points. Its count includes its share of the bonds, so a formally empty shell has one too.", "Energies are from the Fermi level, and states are counted down to −12 eV. A shell may have gaps between its marks, so its centre is a mean and needn't be a level. Weight in a distant band can pull a mark far out, and the centre too.", "Densities of states are of both spins, and are converged to about 5%, except beside narrow peaks and in dips. Those at the Fermi level are averaged over about 0.1 eV, so beside a steep edge they take in its tail.", "The empty d shell of Ca is projected on for the shares, and not for the counts.", "The d shell of Ca is wide enough to take in part of the neighbours' states, so its weight at the Fermi level can be too high.", "These states are calculated without spin–orbit coupling, which would split Au 5d."], "caution": "Some of these results are doubtful; see the notes after them.", "values": {"filled_shells": {"Ag 4d": {"electrons_per_atom": 9.9, "centre_eV": -5.26, "lower_mark_eV": -5.7, "upper_mark_eV": -4.8}, "Au 5d": {"electrons_per_atom": 9.9, "centre_eV": -4.34, "lower_mark_eV": -4.5, "upper_mark_eV": -4.1}}, "states_at_the_fermi_level_per_eV_per_atom": 0.81, "mean_states_per_eV_per_atom_in_ranges_from_the_fermi_level": {"−1.5 to 0 eV": 0.48, "−0.3 to 0 eV": 0.65, "0 to 0.3 eV": 0.9, "0 to 1.5 eV": 0.87}, "shares_at_the_fermi_level_percent": {"Ca 3d": 59, "Ag 4d": 1, "Au 5d": 1, "the rest": 40}, "states_at_the_fermi_level_per_eV_per_atom_of_its_element": {"Ca 3d": 0.71, "Ag 4d": 0.026, "Au 5d": 0.038}}, "structure": {"cell": {"a": 9.904, "b": 10.258, "c": 10.716}, "sites": [["Ca", "8l", 0, 0.3109, 0.2483], ["Ca", "8m", 0.2058, 0, 0.1662], ["Ca", "8n", 0.2673, 0.3271, 0], ["Ag", "4g", 0, 0.1498, 0], ["Ag", "4i", 0, 0, 0.372], ["Au", "2b", 0, 0.5, 0.5], ["Au", "2d", 0.5, 0, 0.5]], "relaxed_in": "r²SCAN", "starting_structure": "a calculated one from the Alexandria database"}, "ground_state": {"method": "r²SCAN", "program": "our DFT code", "energy_above_hull_meV_per_atom": 74, "magnetic_order": "none"}, "notes_on_the_results": {"notes": ["Within 1.5 eV of the Fermi level the density of states, per eV and atom and averaged over about 0.1 eV, is highest (1.04) at +0.70 eV. Within 1.5 eV of the Fermi level it is lowest (0.24) at −1.25 eV.", "The rest of the states lies in shells that aren't named, such as most elements' outer s, or in no orbital, as between the atoms. At the Fermi level it is so large that the named shells are a poor description. Most metals' empty p shells aren't projected on, so their neighbours' counts and shares take in part of that weight."]}, "run_times": {"this_property": ["Our DFT code, r²SCAN single point with density of states, 2 runs (18 atoms, 5×5×5 k-mesh, 9×9×9 k-mesh for the density of states, spin-polarised): 4.3 to 6.3 min each on 16 vCPUs (Intel Xeon).", "Of these, the runs added for the analysis of the shells (methods run: r²SCAN) used 69 vCPU-minutes.", "Of these, the runs added for the analysis of the Fermi level (methods run: r²SCAN) used 1.7 vCPU-hours.", "A calculation may also rest on runs that weren't added for it."]}}